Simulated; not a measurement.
{"formula": "KLi2AsO4", "space_group": "I-42m", "property": "relaxed structure and formation energy", "method": {"name": "r²SCAN", "program": "dft", "known_error": "On oxides and halides in our tests, it missed measured formation enthalpies by 0.07 eV per atom and volumes by 1% on average. Its competing phases and elements may have used any of our builds. Put on one zero, their energies agreed within 0.13 meV per atom in nine of ten, but about one magnetic run in fifty ended in another state."}, "notes": ["A learned potential took the relaxation's first steps, and DFT finished it. No distortion of lower symmetry was looked for, except any that an order of spins or orbitals brings, so the crystal may be unstable against one.", "The hull is built from a list of measured and predicted phases of these elements, in the same method. Most of those were relaxed by a learned potential and then loosely by DFT, which in a few left the potential's cell as it was.", "The formation energy is relative to bcc K, bcc Li, black As (not its usual form) and O₂ molecules.", "Our list of phases has no other structure of this formula, so none was compared.", "The gap in r²SCAN is typically 20 to 30% too narrow, by our tests."], "structure": {"cell": {"a": 5.298, "c": 7.053}, "sites": [["K", "2a", 0, 0, 0], ["Li", "4d", 0, 0.5, 0.25], ["As", "2b", 0, 0, 0.5], ["O", "8i", 0.1832, 0.1832, 0.3584]], "relaxed_in": "r²SCAN", "before_relaxation": {"source": "a calculated one from the Alexandria database", "space_group": "I-42m", "cell": {"a": 5.369, "c": 7.249}, "sites": [["K", "2a", 0, 0, 0], ["Li", "4d", 0, 0.5, 0.25], ["As", "2b", 0, 0, 0.5], ["O", "8i", 0.1841, 0.1841, 0.3593]]}}, "values": {"formation_energy_eV_per_atom": -1.984, "energy_above_hull_meV_per_atom": 40, "cohesive_energy_eV_per_atom": 4.26, "band_gap_eV": 5.01, "gap_is_direct": false, "least_direct_gap_eV": 5.25, "density_g_per_cm3": 3.22, "volume_Å3_per_atom": 12.37, "magnetic_order": "none", "dimensions_of_bonding": 3, "is_polar": false, "nearest_neighbours_Å": {"As–O": 1.7, "Li–O": 2.08, "K–O": 2.57}, "neighbours": {"K": "8 O (4 at 2.57 and 4 at 2.88 Å) [distorted KO₈ triangular dodecahedron]", "Li": "4 O at 2.08 Å [LiO₄, with angles of 98 and 137°]", "As": "4 O at 1.70 Å [AsO₄ tetrahedron]", "O": "1 As at 1.70 Å, 2 Li at 2.08 Å and 2 K at 2.57 and 2.88 Å"}, "shortest_distances_of_other_pairs_Å": {"K–Li": 3.18, "Li–Li": 3.53}, "lowest_mixture_of_other_formulas": [{"formula": "Li3AsO4", "space_group": "Pmn2_1", "share_of_atoms": 0.5, "formation_energy_eV_per_atom": -2.087, "structure_is_from": "the Materials Project"}, {"formula": "K2LiAsO4", "space_group": "C2/m", "share_of_atoms": 0.5, "formation_energy_eV_per_atom": -1.961, "structure_is_by_analogy": true}], "energy_above_that_mixture_meV_per_atom": 40}, "notes_on_the_results": {"notes": ["Through its 4 O, Li shares corners with 4 Li (Li–O–Li 128°) and 4 As. Through its 4 O, As shares corners with 8 Li. That count leaves out K.", "No moments survive from a start with parallel spins.", "The band gap is indirect, from the zone-boundary point k = (0.5, 0.5, 0) to Γ. The least direct gap lies at Γ. Here k is in the reciprocal axes of the conventional cell."]}, "run_times": {"relaxation_and_ground_state": ["The learned potential PET-MAD, first guess at the structure, which DFT may not use (8 atoms): 13 s on 4 vCPUs (AMD EPYC).", "r²SCAN single point, 2 runs (8 atoms): 6 s (7×7×7 k-mesh) and 14 s (5×5×5 k-mesh, spin-polarised) on 4 vCPUs.", "r²SCAN relaxation (8 atoms, 5×5×5 k-mesh, 6 steps): 11 s on 4 vCPUs (Intel Xeon).", "r²SCAN single point with band energies, 2 runs (8 atoms, 5×5×5 k-mesh): 9 s (bands at 10 k-points) and 12 s (bands at 60 k-points) on 4 vCPUs (Intel Xeon).", "Together these used 4.3 vCPU-minutes."]}}